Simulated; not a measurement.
{"formula": "CoRu4Ga5", "space_group": "P4/mmm", "property": "plasma frequency and Fermi velocity", "method": {"name": "r²SCAN", "program": "The DFT code and BoltzTraP2 26.3.1", "known_error": "In our tests on 28 metals, its plasma frequencies missed the measured ones by 13% in the median and were mostly too high, most of all in the magnets Fe and FeSn, at 1.7 and 2.6 times the measured."}, "notes": ["BoltzTraP2 interpolated the bands from 13600 irreducible k-points. The sums over the Fermi surface are at 300 K, without spin–orbit coupling, averaged over magnetic domains. The plasma frequency is Drude's, unscreened. All electrons are taken to have one mean free path λ, which isn't calculated. Correlations that make electrons heavier are left out.", "These are the figures of the magnetic order that is given, and can change much with that order.", "The remaining notes are on the crystal's structure and ground state.", "r²SCAN puts the magnetic metals Cr, Fe and Co too low in energy beside many of their compounds, so one that has been made can seem unstable, most of all where that element is among its competing phases.", "r²SCAN can give a metal moments that are too large, or that the real one lacks, and can choose the wrong order."], "caution": "The crystal's structure or ground state is in some doubt; see the notes after the results.", "values": {"plasma_frequency_eV": 5.34, "rms_fermi_velocity_1e5_m_per_s": 4.25, "resistivity_times_mean_free_path_1e-16_ohm_m2": 8.74, "lowest_plasma_frequency_eV": 4.31, "highest_plasma_frequency_eV": 5.79, "resistivity_times_mean_free_path_along_best_axis_1e-16_ohm_m2": 7.44, "resistivity_times_mean_free_path_along_worst_axis_1e-16_ohm_m2": 13.4}, "structure": {"cell": {"a": 2.982, "c": 14.802}, "sites": [["Co", "1a", 0, 0, 0], ["Ru", "2g", 0, 0, 0.1934], ["Ru", "2g", 0, 0, 0.3982], ["Ga", "1d", 0.5, 0.5, 0.5], ["Ga", "2h", 0.5, 0.5, 0.094], ["Ga", "2h", 0.5, 0.5, 0.2962]], "relaxed_in": "r²SCAN", "starting_structure": "a calculated one from the Alexandria database"}, "ground_state": {"method": "r²SCAN", "program": "dft", "energy_above_hull_meV_per_atom": 35, "magnetic_order": "antiferromagnetic"}, "notes_on_the_results": {"notes": ["The plasma frequency is 5.79 eV in the ab plane and 4.31 along c, with a root mean square of 5.34. On their own k-mesh, these sums have 0.80 states per eV and atom at the Fermi level.", "The resistivity times λ is 7.44 × 10⁻¹⁶ Ω m² in the ab plane and 13.4 along c, with a harmonic mean of 8.74.", "The remaining notes are on the crystal's structure and ground state.", "In its magnetic order, a distortion strains the crystal by up to 0.4%, which is averaged out in the structure that is given."]}, "run_times": {"this_property": ["r²SCAN single point with band energies, 68 runs (20 atoms, 432 k-points, spin-polarised): from 49 s (bands at 70 k-points) to 2.4 min (bands at 320 k-points) on 16 vCPUs (AMD EPYC), summing to 1.7 h.", "BoltzTraP2, band interpolation and Boltzmann transport, 5 runs (20 atoms, 32 bands): from 7 s (70 irreducible k-points) to 58 s (2,475 irreducible k-points) on 4 vCPUs (AMD EPYC), summing to 1.8 min.", "BoltzTraP2, band interpolation and Boltzmann transport, 2 runs (20 atoms, 32 bands): 4.7 min (6,818 irreducible k-points) and 13 min (13,600 irreducible k-points) on 32 vCPUs.", "Together these used 37 vCPU-hours."]}}